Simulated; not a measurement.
{"formula": "V2RhIr", "space_group": "P4/mmm", "property": "electric field gradients and quadrupole couplings", "method": {"name": "r²SCAN", "program": "dft", "known_error": "These runs use the DFT code's usual PAW data, as the ground state did."}, "notes": ["The gradients are for atoms at rest. Vzz is the tensor's principal value of largest size. A coupling is the size of eQVzz/h, for the isotope's tabulated quadrupole moment Q (Stone, IAEA, INDC(NDS)-0833, 2021).", "Spin–orbit coupling is left out, which can move the gradients at and beside Ir. In our tests it moved some heavy elements' by next to nothing, and Bi's in Bi₂Se₃ by over half."], "caution": "Some of these results are doubtful; see the notes after them.", "structure": {"cell": {"a": 3.872, "c": 3.623}, "sites": [["V", "2e", 0, 0.5, 0.5], ["Rh", "1a", 0, 0, 0], ["Ir", "1c", 0.5, 0.5, 0]], "relaxed_in": "r²SCAN", "starting_structure": "a calculated one from the Alexandria database"}, "values": {"sites": {"V": {"Vzz_1e21_V_per_m2": -1.25, "asymmetry": 0.87, "isotope": "51V", "quadrupole_coupling_size_MHz": 1.57, "highest_NQR_line_MHz": 0.31}, "Rh": {"Vzz_1e21_V_per_m2": 5.47, "asymmetry": 0.23}, "Ir": {"Vzz_1e21_V_per_m2": 10.5, "asymmetry": 0.26, "Vzz_axis": "along c", "isotope": "191Ir", "quadrupole_coupling_size_MHz": 207, "highest_NQR_line_MHz": 105}}}, "ground_state": {"method": "r²SCAN", "program": "dft", "energy_above_hull_meV_per_atom": 41, "magnetic_order": "antiferromagnetic"}, "notes_on_the_results": {"notes": ["By Löwdin's projections in the DFT code, Ir's d orbitals hold 7.96 electrons, and dxy + dx²−y² − (dxz + dyz)/2 − dz² is −0.01, with z along the axis of Vzz. These counts move charge from anions to cations, so they compare only between sites with like neighbours, and to about 0.03 electron. A positive imbalance makes Vzz more positive, but uneven p orbitals, which aren't counted, often outweigh it.", "The gradient at Ir is less sure than the known error says.", "At V and Rh, a coarser mesh of k-points may change the gradient by up to a quarter, or by 0.04 × 10²¹ V/m² where it is small.", "The gradients are those of the magnetic state, whose order, uneven filling of the orbitals or slight distortion can give a site a gradient or an asymmetry that the structure's symmetry forbids. Where it makes a site's atoms differ, the largest is given. Vzz runs from +5.28 to +5.47 at Rh. An NQR line leaves out the hyperfine field of that order, which would split it.", "Where the asymmetry is near 1, Vzz's sign and axis say little.", "The remaining notes are on the crystal's structure and ground state.", "DFT often gives a metal weak moments that the real one lacks, so this one's may not be real.", "In its magnetic order, a distortion strains the crystal by up to 0.3%, which is averaged out in the structure that is given."]}, "run_times": {"this_property": ["r²SCAN single point with electric field gradients (16 atoms, 900 k-points, spin-polarised): 1.7 min on 16 vCPUs (Intel Xeon).", "r²SCAN single point with electric field gradients on a coarser k-mesh as a check (16 atoms, 420 k-points, spin-polarised): 76 s on 16 vCPUs (Intel Xeon).", "r²SCAN single point (16 atoms, 936 k-points, spin-polarised): 4.7 min on 16 vCPUs (Intel Xeon).", "Together these used 2.0 vCPU-hours."]}}